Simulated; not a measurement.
{"formula": "Sr2Hf3O8", "space_group": "C2/m", "property": "quasiparticle band gap", "method": {"name": "G₀W₀ from r²SCAN, without phonons or spin–orbit coupling, but for the values that name the coupling", "program": "dft", "known_error": "In our tests on 47 oxides of early transition metals, G₀W₀ from r²SCAN was nearly always too wide: by 0.3 eV on average against ten band gaps, and by 1.2 against 37 edges of absorption. With Ti, V or Cr that is probably partly because our basis is incomplete."}, "notes": ["For the gap with spin–orbit coupling, each band edge is moved as the coupling moves it in r²SCAN.", "Excitons absorb light below this gap: by some tens of meV in a covalent semiconductor, by up to several tenths of an eV in an oxide, and by 1 to 4 eV where molecular ions or separate groups, such as NO₂⁻ or VO₄³⁻, hold them.", "The DFT code gives the quasiparticle levels, and our own scripts extrapolate them in plane waves and k-points and interpolate them onto a denser mesh of k-points.", "Coordinates of k are in the reciprocal axes of the conventional cell."], "caution": "Some of these results are doubtful; see the notes after them.", "values": {"band_gap_eV": 6.75, "gap_type": "indirect", "valence_top_at": "near k = (0, 0.49, 0.5)", "conduction_bottom_at": "Γ", "least_direct_gap_eV": 6.97, "least_direct_gap_at": "Γ", "numerical_error_eV": 0.09, "quasiparticle_weight_at_valence_top": 0.78, "quasiparticle_weight_at_conduction_bottom": 0.83, "gap_between_the_same_states_in_r²SCAN_eV": 4.89, "gap_between_the_same_states_with_bare_exchange_eV": 14.6, "band_gap_with_spin_orbit_eV": 6.75, "least_direct_gap_with_spin_orbit_eV": 6.95}, "structure": {"cell": {"a": 11.859, "b": 6.515, "c": 5.451, "beta": 110.71}, "sites": [["Sr", "4i", 0.2798, 0, 0.8409], ["Hf", "2a", 0, 0, 0], ["Hf", "4h", 0, 0.2629, 0.5], ["O", "4i", 0.0961, 0, 0.4071], ["O", "4i", 0.3969, 0, 0.5445], ["O", "8j", 0.1027, 0.2169, 0.8912]], "relaxed_in": "r²SCAN", "starting_structure": "a calculated one from the Alexandria database"}, "ground_state": {"method": "r²SCAN", "program": "dft", "energy_above_hull_meV_per_atom": 69, "band_gap_eV": 4.85, "band_gap_with_spin_orbit_eV": 4.85, "magnetic_order": "none"}, "notes_on_the_results": {"notes": ["In r²SCAN the conduction-band bottom is at the zone-boundary point k = (0, 0, 0.5), where G₀W₀'s band is too near its own bottom to tell which is lower.", "On 30 k-points, with the screening and the empty bands cut off at 100 eV, G₀W₀'s gap is an unconverged 6.31 eV. Extrapolating the mesh, from 16 and 30 points, changes that by +0.01 eV. Extrapolating the basis, by runs with harder PAW files and cutoffs of up to 260 eV on a coarser mesh, and by a remainder that is fitted to higher cutoffs in small cells, changes it by +0.43 eV. An edge lies between the mesh's points, where the correction is interpolated. The numerical error is about ±0.09 eV, mostly from the basis.", "Spin–orbit coupling changes r²SCAN's gap by under 0.02 eV."]}, "run_times": {"this_property": ["G₀W₀@r²SCAN quasiparticle energies with their ground state, 4 runs (13 atoms): from 13 s (6 k-points, 520 bands, 100 eV screening cutoff) to 55 s (6 k-points, 1,021 bands, 165 eV screening cutoff) on 4 vCPUs (AMD EPYC), summing to 2.0 min.", "G₀W₀@r²SCAN quasiparticle energies with their ground state, 2 runs (13 atoms): 23 s (30 k-points, 520 bands, 100 eV screening cutoff) and 49 s (6 k-points, 1,948 bands, 260 eV screening cutoff) on 16 vCPUs (AMD EPYC).", "r²SCAN single point with band energies, 2 runs (13 atoms, 48 k-points): 8 s (bands at 3 k-points) and 9 s (bands at 13 k-points) on 4 vCPUs (AMD EPYC).", "r²SCAN+SOC single point with band energies (13 atoms, 48 k-points, with a search for the band edges over many further k-points): 17 s on 16 vCPUs (AMD EPYC).", "Together these used 33 vCPU-minutes."]}}